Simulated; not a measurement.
{"material": "amorphous SiO₂/largely crystalline HfO₂ with an oxide layer of 75% Sr and 25% Mo", "family": "dipole layers between amorphous silica and largely crystalline hafnia", "design": {"dopant": "Sr", "codopant": "Mo", "share": 25}, "added_cations_1e14_per_cm2": {"Mo": 1.81, "Sr": 5.44}, "method": "Learned potentials made this structure. NEP89 quenched the two films, and PET-MAD relaxed them, and then, with every mass set to 25 u, melted the middle of the stack at 5000 K, held it at 3200 K for 4.5 ps, cooled it to 1400 K in 9 ps and then to 100 K, and relaxed it. r²SCAN at 500 eV (PAW, Γ point, dipole correction) then relaxed it for up to 12 steps, towards 0.12 eV/Å. Atoms tagged 0 stayed where the potentials put them, and those tagged 2 moved as one body. The undoped stacks' and crystalline oxides' values were calculated beforehand in the DFT code, with the same PAW files. A threshold shift is the vacuum step of a blank, which is the same stack with a layer of HfO₂, less this stack's.", "check_against_measurements": "This method missed its check: for six elements, differences between mean shifts were 0.32 V off, where 0.25 was allowed and predicting no change gives 0.44. That supports a large change's direction, and not its size. The other quantities are unchecked. No measured shift was compared for Mo. Measured with Sr alone, in other stacks: the most negative of five caps of unknown dose (Kirsch et al., Applied Physics Letters, 2008), whose shifts were 0.25 to 0.6 V in size (Sivasubramani et al., VLSI Symposium 2007).", "limits": "There is no silicon channel, gate metal or fixed charge, and the layer was put at the interface by hand. The potentials have no explicit long-range electrostatics. PET-MAD's energies favour large dipoles more than r²SCAN's do, so it probably exaggerates differences between layers. The slab's free faces can set its gap. The melt's height is fixed by an assumed volume for each oxide, which the added thickness mostly repeats.", "note": "This is one small glass. Its step scatters from glass to glass by 0.6 to 1.2 V, depending on the layer, so only the mean of many is a prediction. A state's shares are as the DFT code divides it among the atoms, and another division would give other shares.", "zero_of_the_shifts": "The blank only adds HfO₂ to HfO₂, which should shift nothing, yet its vacuum step lies 0.26 ± 0.05 V from that of the stack with no layer, for an unknown cause. So the zero of these shifts is unsure by about that much, and those from the blank were mostly more negative than the measured ones.", "threshold_shift_of_all_cells_V": {"mean": -0.851, "standard_error": 0.081, "cells": 127, "mean_from_the_stack_with_no_layer": -0.588}, "r2SCAN": {"vacuum_step_hafnia_less_silica_eV": -0.149, "slab_gap_eV": 2.219, "highest_filled_state_shares": {"Si": 0.05, "O": 0.95, "Hf": 0.0, "Mo": 0.0, "Sr": 0.0}, "lowest_empty_state_shares": {"Si": 0.01, "O": 0.39, "Hf": 0.0, "Mo": 0.59, "Sr": 0.01}, "threshold_shift_V": -1.324, "largest_force_left_eV_per_angstrom": 0.094, "dopants": {"Mo": {"effective_coordination_number": 3.99, "oxygen_bond_angstrom": 1.796, "share_of_its_oxygens_on_Si": 0.22, "share_of_its_oxygens_on_Hf": 0.33}, "Sr": {"effective_coordination_number": 5.65, "oxygen_bond_angstrom": 2.551, "share_of_its_oxygens_on_Si": 0.5, "share_of_its_oxygens_on_Hf": 0.53}}, "Si_O_Si_bridges": 42, "oxygens_on_one_Si": 11, "O_O_bonds": 0}, "structure_from_the_learned_potentials": {"cell_angstrom": [10.5, 10.5, 30.0], "elements": "Si Si O O O O O Si O O Si O O O Si O O O Si O O Si Si O O O O Si O O O O Si O Si O Si O Si O O O O O Si O Si Si Si O O Si Si O O O O O O Si O O O O O Si O Si Si O Si O O O O Hf O Hf Hf Hf O O O O O O Hf Hf Hf O O O Hf Hf Hf O O O O O Hf O O O O Hf Hf O O Hf O Hf O O O Hf Hf O O O Hf Hf O O Hf O Hf Hf O Hf O Hf O O O O O O O O O O O O Mo O O O Sr O O Sr Sr O O Sr Mo O O O O O Sr Sr", "tags": "00011101010000001100100100011011000111101101111110000000010110110001011022212212211211211212211211212222111122221212121212111122212211111111222211111111111111111111", "positions_angstrom": [[7.484, 8.54, 6.46], [7.099, 0.85, 6.448], [1.597, 6.34, 6.117], [5.885, 1.615, 12.086], [4.166, 5.351, 14.392], [8.331, 0.774, 11.634], [4.735, 9.194, 9.126], [1.69, 1.604, 11.689], [6.748, 2.186, 5.582], [1.25, 2.122, 13.154], [2.865, 2.581, 6.585], [6.34, 3.605, 7.692], [8.898, 7.745, 6.506], [1.711, 3.65, 6.148], [1.023, 4.974, 6.759], [5.766, 0.5, 7.348], [1.81, 4.588, 13.576], [9.624, 7.659, 14.473], [5.43, 6.338, 6.223], [4.28, 2.982, 5.945], [0.671, 3.016, 15.478], [6.027, 9.98, 8.598], [9.657, 0.68, 8.278], [10.129, 4.425, 9.905], [5.428, 6.012, 7.838], [2.886, 7.628, 8.074], [1.308, 4.886, 8.361], [3.354, 4.896, 13.085], [1.142, 6.394, 10.714], [9.919, 5.189, 6.567], [6.564, 0.381, 9.815], [0.496, 9.93, 14.294], [6.574, 5.019, 8.475], [10.076, 2.051, 9.073], [5.82, 3.424, 6.152], [9.594, 3.76, 13.643], [6.712, 0.288, 11.445], [4.065, 3.576, 12.434], [2.145, 7.313, 11.586], [6.456, 7.503, 5.794], [1.58, 2.884, 10.67], [9.654, 9.009, 12.096], [7.07, 8.876, 8.008], [1.342, 7.847, 12.85], [9.394, 6.66, 15.748], [6.547, 4.99, 10.076], [0.031, 8.668, 13.502], [4.356, 1.941, 12.719], [9.62, 10.332, 11.157], [3.097, 2.569, 8.184], [2.08, 8.963, 5.988], [1.762, 10.338, 6.819], [2.645, 7.499, 6.47], [8.332, 1.097, 7.468], [2.472, 10.2, 8.262], [7.482, 9.965, 5.648], [10.321, 6.966, 8.518], [2.769, 8.429, 10.544], [4.007, 6.961, 5.78], [0.409, 5.8, 9.473], [3.235, 1.152, 11.774], [2.395, 1.121, 6.064], [9.451, 10.122, 9.521], [3.336, 6.232, 12.044], [0.201, 0.15, 7.148], [9.241, 6.435, 7.397], [7.943, 5.784, 8.088], [0.647, 3.442, 13.882], [3.154, 8.936, 8.996], [0.597, 0.516, 11.255], [0.709, 3.192, 9.374], [5.884, 4.93, 5.496], [5.637, 4.262, 22.488], [5.639, 7.762, 22.481], [8.164, 0.769, 22.682], [0.198, 7.811, 20.412], [8.161, 7.767, 22.679], [4.38, 0.762, 24.065], [5.472, 4.291, 20.325], [9.63, 4.264, 24.077], [2.91, 7.759, 22.672], [3.248, 2.338, 17.143], [4.006, 4.41, 18.844], [0.39, 0.775, 22.484], [8.051, 2.448, 16.607], [4.348, 2.595, 20.544], [4.382, 4.26, 24.071], [9.313, 3.829, 16.016], [5.608, 0.934, 20.347], [5.67, 2.514, 24.445], [6.811, 4.323, 18.769], [0.386, 4.262, 22.494], [9.63, 7.765, 24.066], [10.477, 0.803, 20.192], [5.682, 7.667, 20.389], [3.231, 2.508, 24.5], [1.549, 9.524, 20.845], [9.587, 6.082, 20.072], [0.422, 9.517, 24.428], [9.553, 9.371, 20.141], [1.798, 9.513, 22.961], [0.388, 7.761, 22.483], [2.914, 0.765, 22.675], [3.231, 9.51, 24.486], [6.768, 7.464, 18.747], [8.08, 2.538, 18.741], [2.894, 2.525, 19.081], [1.571, 4.349, 18.769], [8.48, 6.02, 24.499], [9.634, 0.766, 24.069], [5.641, 0.772, 22.486], [1.794, 2.512, 22.974], [3.516, 6.733, 17.255], [5.67, 9.513, 24.433], [1.521, 2.573, 20.791], [7.046, 6.015, 22.97], [0.301, 4.274, 20.3], [8.162, 4.266, 22.691], [1.445, 7.732, 18.874], [3.232, 6.015, 24.497], [2.965, 6.173, 19.272], [7.049, 9.517, 22.969], [8.137, 5.516, 15.389], [6.344, 9.351, 11.948], [2.548, 9.576, 19.034], [6.017, 3.862, 15.482], [4.379, 7.76, 24.06], [1.794, 6.01, 22.973], [8.483, 9.516, 24.497], [8.042, 5.933, 18.79], [0.42, 6.017, 24.445], [7.046, 2.516, 22.976], [6.535, 1.166, 18.584], [4.389, 6.03, 20.691], [8.889, 7.237, 17.181], [9.51, 2.732, 20.298], [9.249, 0.922, 18.618], [6.934, 5.964, 20.816], [1.422, 0.822, 18.799], [9.254, 4.278, 18.015], [8.482, 2.515, 24.504], [5.67, 6.014, 24.437], [0.422, 2.512, 24.448], [2.91, 4.261, 22.688], [4.193, 8.271, 16.39], [6.557, 5.56, 13.066], [0.086, 5.588, 15.909], [3.928, 0.486, 19.344], [1.996, 0.781, 15.489], [6.881, 2.549, 20.79], [3.844, 8.298, 14.73], [5.478, 1.597, 16.377], [5.74, 7.168, 11.303], [4.192, 1.556, 14.243], [2.859, 9.423, 16.984], [7.897, 9.495, 18.111], [6.167, 5.451, 14.833], [1.588, 5.996, 20.866], [6.469, 9.554, 20.756], [5.791, 6.812, 15.858], [5.571, 9.356, 16.731], [3.964, 8.161, 19.475], [7.724, 3.653, 11.782], [2.496, 4.627, 16.348]]}, "structure_after_r2SCAN": {"cell_angstrom": [10.5, 10.5, 30.0], "elements": "Si Si O O O O O Si O O Si O O O Si O O O Si O O Si Si O O O O Si O O O O Si O Si O Si O Si O O O O O Si O Si Si Si O O Si Si O O O O O O Si O O O O O Si O Si Si O Si O O O O Hf O Hf Hf Hf O O O O O O Hf Hf Hf O O O Hf Hf Hf O O O O O Hf O O O O Hf Hf O O Hf O Hf O O O Hf Hf O O O Hf Hf O O Hf O Hf Hf O Hf O Hf O O O O O O O O O O O O Mo O O O Sr O O Sr Sr O O Sr Mo O O O O O Sr Sr", "tags": "00011101010000001100100100011011000111101101111110000000010110110001011022212212211211211212211211212222111122221212121212111122212211111111222211111111111111111111", "positions_angstrom": [[7.484, 8.54, 6.46], [7.099, 0.85, 6.448], [1.597, 6.34, 6.117], [6.134, 1.684, 11.942], [4.606, 5.503, 14.005], [8.557, 0.831, 11.536], [4.735, 9.194, 9.126], [1.907, 1.671, 11.517], [6.748, 2.186, 5.582], [1.52, 2.2, 12.987], [2.865, 2.581, 6.585], [6.34, 3.605, 7.692], [8.898, 7.745, 6.506], [1.711, 3.65, 6.148], [1.023, 4.974, 6.759], [5.766, 0.5, 7.348], [2.184, 4.68, 13.319], [9.816, 7.903, 14.281], [5.43, 6.338, 6.223], [4.28, 2.982, 5.945], [1.045, 3.248, 15.243], [6.027, 9.98, 8.598], [9.657, 0.68, 8.278], [10.12, 4.448, 9.903], [5.428, 6.012, 7.838], [2.886, 7.628, 8.074], [1.308, 4.886, 8.361], [3.706, 4.975, 12.792], [1.211, 6.391, 10.695], [9.919, 5.189, 6.567], [6.674, 0.362, 9.761], [0.832, 10.092, 14.069], [6.574, 5.019, 8.475], [10.076, 2.051, 9.073], [5.82, 3.424, 6.152], [9.951, 3.954, 13.376], [6.944, 0.338, 11.377], [4.369, 3.657, 12.117], [2.27, 7.313, 11.513], [6.456, 7.503, 5.794], [1.662, 2.986, 10.566], [9.953, 9.056, 11.95], [7.07, 8.876, 8.008], [1.576, 7.824, 12.838], [9.777, 6.89, 15.531], [6.586, 4.989, 10.064], [0.326, 8.802, 13.361], [4.587, 2.035, 12.471], [9.839, 10.387, 11.067], [3.097, 2.569, 8.184], [2.08, 8.963, 5.988], [1.762, 10.338, 6.819], [2.645, 7.499, 6.47], [8.332, 1.097, 7.468], [2.472, 10.2, 8.262], [7.482, 9.965, 5.648], [10.321, 6.966, 8.518], [2.728, 8.514, 10.509], [4.007, 6.961, 5.78], [0.427, 5.816, 9.482], [3.463, 1.253, 11.517], [2.395, 1.121, 6.064], [9.54, 10.088, 9.473], [3.552, 6.293, 11.759], [0.201, 0.15, 7.148], [9.241, 6.435, 7.397], [7.943, 5.784, 8.088], [0.982, 3.587, 13.639], [3.154, 8.936, 8.996], [0.814, 0.581, 11.077], [0.695, 3.226, 9.336], [5.884, 4.93, 5.496], [6.112, 4.648, 22.027], [6.114, 8.148, 22.02], [8.64, 1.155, 22.221], [0.661, 8.168, 19.964], [8.637, 8.153, 22.218], [4.856, 1.148, 23.604], [5.904, 4.663, 19.876], [10.105, 4.65, 23.616], [3.386, 8.145, 22.211], [3.682, 2.691, 16.726], [4.461, 4.78, 18.392], [0.865, 1.161, 22.023], [8.452, 2.761, 16.298], [4.803, 2.963, 20.1], [4.857, 4.646, 23.61], [9.751, 4.089, 15.815], [6.034, 1.278, 19.916], [6.146, 2.9, 23.984], [7.253, 4.669, 18.332], [0.861, 4.648, 22.033], [10.106, 8.151, 23.605], [10.979, 1.153, 19.77], [6.117, 8.055, 19.939], [3.706, 2.894, 24.039], [2.026, 9.91, 20.374], [10.041, 6.448, 19.71], [0.897, 9.903, 23.967], [10.02, 9.725, 19.71], [2.274, 9.899, 22.5], [0.864, 8.147, 22.022], [3.39, 1.151, 22.214], [3.707, 9.896, 24.025], [7.198, 7.82, 18.313], [8.51, 2.851, 18.458], [3.344, 2.889, 18.661], [2.026, 4.701, 18.327], [8.956, 6.406, 24.038], [10.109, 1.152, 23.608], [6.116, 1.158, 22.025], [2.27, 2.898, 22.513], [3.881, 7.068, 16.79], [6.145, 9.899, 23.972], [1.981, 2.921, 20.315], [7.522, 6.401, 22.509], [0.711, 4.631, 19.825], [8.637, 4.652, 22.23], [1.898, 8.107, 18.411], [3.707, 6.401, 24.036], [3.412, 6.536, 18.831], [7.524, 9.903, 22.508], [8.521, 5.731, 15.241], [6.618, 9.413, 11.927], [3.004, 9.924, 18.558], [6.468, 3.976, 15.042], [4.854, 8.146, 23.599], [2.269, 6.396, 22.512], [8.958, 9.902, 24.036], [8.452, 6.281, 18.473], [0.896, 6.403, 23.984], [7.522, 2.902, 22.515], [6.998, 1.452, 18.186], [4.844, 6.409, 20.238], [9.378, 7.512, 16.958], [9.973, 3.036, 19.978], [9.72, 1.287, 18.222], [7.388, 6.338, 20.363], [1.874, 1.156, 18.292], [9.769, 4.553, 17.804], [8.958, 2.901, 24.043], [6.145, 6.4, 23.976], [0.898, 2.898, 23.987], [3.386, 4.647, 22.227], [4.664, 8.538, 15.916], [7.088, 5.804, 12.836], [0.507, 5.868, 15.583], [4.382, 0.843, 18.882], [2.268, 1.054, 15.308], [7.328, 2.907, 20.329], [4.358, 8.499, 14.245], [5.839, 1.767, 16.034], [5.939, 7.274, 11.263], [4.39, 1.694, 13.994], [3.381, 9.748, 16.514], [8.376, 9.849, 17.693], [6.609, 5.621, 14.557], [2.047, 6.364, 20.396], [6.923, 9.922, 20.302], [6.157, 6.95, 15.591], [6.074, 9.586, 16.22], [4.428, 8.526, 18.987], [7.999, 3.743, 11.685], [2.908, 4.934, 15.966]]}, "run_times": ["melt and quench of 2 cells with the learned potential PET-MAD, 64 runs (164 atoms): 2,013 to 4,847 s each on 4 vCPUs (AMD EPYC, Intel Xeon).", "r²SCAN relaxation, 128 runs (164 atoms): 104 to 1,006 s each on 16 vCPUs (AMD EPYC, Intel Xeon).", "HSE06 single point, 4 runs (164 atoms): 482 to 941 s each on 16 vCPUs (AMD EPYC, Intel Xeon)."]}